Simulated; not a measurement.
{"formula": "CaLa2O4", "space_group": "Fd-3m", "property": "band gap under pressure", "method": {"name": "r²SCAN, from cells of slightly less and more volume with the shape and atoms relaxed, at 0 K", "program": "dft", "known_error": "In our tests of r²SCAN on nine mostly stiff crystals without moments, the gap's dE/d ln V was on average 1.0 eV from the measured one and its dE/dP 7 meV per GPa, though a soft crystal's error per GPa can be many times that."}, "notes": ["The remaining notes are on the crystal's structure and ground state.", "The gap in r²SCAN is typically 20 to 30% too narrow, by our tests."], "caution": "Some of these results are doubtful; see the notes after them.", "structure": {"origin_choice": 2, "cell": {"a": 10.143}, "sites": [["Ca", "8a", 0.125, 0.125, 0.125], ["La", "16d", 0.5, 0.5, 0.5], ["O", "32e", 0.2598, 0.2598, 0.2598]], "relaxed_in": "r²SCAN", "starting_structure": "a calculated one from the Open Quantum Materials Database"}, "values": {"gap_slope_with_pressure_meV_per_GPa": -3.3, "gap_slope_with_log_volume_eV": 0.32, "least_direct_gap_slope_with_log_volume_eV": 0.25, "hydrostatic_bulk_modulus_GPa": 96.0}, "ground_state": {"method": "r²SCAN", "program": "dft", "energy_above_hull_meV_per_atom": 158, "band_gap_eV": 4.32, "magnetic_order": "none"}, "notes_on_the_results": {"notes": ["With 2% less and more volume (steps of 0.02 in ln V), and the shape and atoms relaxed, the pressure changes by +2.01 and −1.83 GPa, which is a bulk modulus of 96.0 GPa.", "The r²SCAN gap changes by −7 meV when squeezed and by +6 meV when stretched, so dE/d ln V is 0.32 eV and dE/dP is −3.3 meV per GPa.", "The least direct gap changes by −6 meV when squeezed and by +4 meV when stretched, so its dE/d ln V is 0.25 eV and its dE/dP is −2.6 meV per GPa.", "A slope of under 1 eV in the volume is within the method's error, so even its sign is unsure.", "The remaining notes are on the crystal's structure and ground state.", "Another structure of this formula, one built by analogy with a form of BaLa₂O₄, in space group Pnma, lies 27 meV per atom below the crystal."]}, "run_times": {"this_property": ["r²SCAN relaxation in a fixed cell, 3 runs (14 atoms, 6×6×6 k-mesh): from 7 s (1 step) to 11 s (3 steps) on 16 vCPUs (AMD EPYC), summing to 28 s.", "r²SCAN single point with band energies, 3 runs (14 atoms, 4×4×4 k-mesh, bands at 8 k-points): 7 to 8 s each on 4 vCPUs (AMD EPYC), summing to 22 s.", "Together these used 8.9 vCPU-minutes."]}}